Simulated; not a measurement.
{"formula": "Na6GaP3", "space_group": "P-1", "property": "Bader charges", "method": {"name": "r²SCAN, with Bader's analysis of the density", "program": "our DFT code", "known_error": "In our tests on over 100 crystals, our DFT code's and VASP's mean charges of an element differed by 0.01 e in the median, and by about 0.3 e at most, in perchlorates, where our DFT code's match a calculation with all the electrons."}, "notes": ["A Bader charge is not an oxidation state: in a salt it's usually smaller, and in an alloy it also counts how the atoms share the space.", "Our own script averages the atoms' charges, and gives any maximum of the density on a bond between two like atoms of a non-metal or metalloid to those atoms.", "The remaining notes are on the crystal's structure and ground state.", "The gap in r²SCAN is typically 20 to 30% too narrow, by our tests."], "structure": {"cell": {"a": 7.894, "b": 7.956, "c": 16.793, "alpha": 94.3, "beta": 94.99, "gamma": 119.66}, "sites": [["Na", "2i", 0.0228, 0.3284, 0.0675], ["Na", "2i", 0.0432, 0.728, 0.3033], ["Na", "2i", 0.1031, 0.0809, 0.1963], ["Na", "2i", 0.1646, 0.4758, 0.4316], ["Na", "2i", 0.2102, 0.9281, 0.6975], ["Na", "2i", 0.2318, 0.2312, 0.5571], ["Na", "2i", 0.2449, 0.8724, 0.5013], ["Na", "2i", 0.2882, 0.6583, 0.8025], ["Na", "2i", 0.3103, 0.0191, 0.0582], ["Na", "2i", 0.3629, 0.7457, 0.1951], ["Na", "2i", 0.3715, 0.6261, 0.9991], ["Na", "2i", 0.4482, 0.4716, 0.3058], ["Ga", "2i", 0.29, 0.2916, 0.8742], ["Ga", "2i", 0.4529, 0.1238, 0.3745], ["P", "2i", 0.0113, 0.3178, 0.8815], ["P", "2i", 0.1544, 0.1142, 0.3798], ["P", "2i", 0.2405, 0.5944, 0.6182], ["P", "2i", 0.303, 0.0068, 0.8817], ["P", "2i", 0.4143, 0.4189, 0.1307], ["P", "2i", 0.4455, 0.8257, 0.371]], "relaxed_in": "r²SCAN", "starting_structure": "a calculated one from the Open Quantum Materials Database"}, "values": {"mean_charges_e": {"Na": 0.8, "Ga": 0.58, "P": -1.8}, "mean_basin_volumes_Å3": {"Na": 10.6, "Ga": 20.2, "P": 47.4}}, "ground_state": {"method": "r²SCAN", "program": "our DFT code", "energy_above_hull_meV_per_atom": 0, "magnetic_order": "none"}, "run_times": {"this_property": ["Our DFT code, r²SCAN single point with Bader charges (40 atoms, 60 k-points): 54 s on 16 vCPUs (AMD EPYC)."]}}